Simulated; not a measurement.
{"material": "amorphous SiO₂/largely crystalline HfO₂ with an oxide layer of 50% Mg and 50% Tm, at 3.6×10¹⁴ cations/cm²", "family": "thinner and thicker dipole layers between amorphous silica and largely crystalline hafnia", "design": {"dopant": "Mg", "codopant": "Tm", "share": 50, "cations": 4}, "added_cations_1e14_per_cm2": {"Mg": 1.81, "Tm": 1.81}, "method": "Learned potentials made this structure. NEP89 quenched the two films, and PET-MAD relaxed them, and then, with every mass set to 25 u, melted the middle of the stack at 5000 K, held it at 3200 K for 4.5 ps, cooled it to 1400 K in 9 ps and then to 100 K, and relaxed it. r²SCAN in our DFT code at 500 eV (PAW, Γ point, dipole correction) then relaxed it for up to 12 steps, towards 0.12 eV/Å. Atoms tagged 0 stayed where the potentials put them, and those tagged 2 moved as one body. The undoped stacks' and crystalline oxides' values were calculated beforehand in our DFT code, with the same PAW files. A threshold shift is the vacuum step of a blank, which is the same stack with a layer of HfO₂, less this stack's. The learned potential is poor for open 4f shells, so it melted Lu in place of Tm, and only the DFT relaxation tells the two apart. There Tm is trivalent, with its 4f electrons held in the core, so their levels are left out of the gap. The blank's layer has as many cations as this one. What HSE06 adds to the blank is taken from a blank with eight. No cell was tested for whether bonds still join the silica to the hafnia.", "check_against_measurements": "At this dose the method failed its check. With La, Al and Y, mean shifts from the blank were 0.165 V off, where predicting no shift gives 0.166, though the three came out in the measured order. From the stack with no layer, which wasn't the check's zero, they were 0.05 V off. The measured values were interpolated or scaled from other doses, and the other elements and quantities are unchecked at this one. Measured with Mg alone, in other stacks: −0.2 V (Ritzenthaler et al., ICICDT 2015) and −0.5 V (Sato et al., VLSI Symposium 2008), both at unknown doses. No measured shift was compared for Tm.", "limits": "There is no silicon channel, gate metal or fixed charge, and the layer was put at the interface by hand. The potentials have no explicit long-range electrostatics. PET-MAD's energies favour large dipoles more than r²SCAN's do, so it probably exaggerates differences between layers. The slab's free faces can set its gap. The melt's height is fixed by an assumed volume for each oxide, which the added thickness mostly repeats.", "note": "This is one small glass. Its step scatters from glass to glass by 0.6 to 1.2 V, depending on the layer, so only the mean of many is a prediction. A state's shares are as our DFT code divides it among the atoms, and another division would give other shares.", "caution": "Some of these results are doubtful; see the notes after them.", "zero_of_the_shifts": "The blank only adds HfO₂ to HfO₂, which should shift nothing, yet its vacuum step lies 0.21 ± 0.05 V from that of the stack with no layer, for an unknown cause. So the zero of these shifts is unsure by about that much, and those from the blank were mostly more negative than the measured ones.", "threshold_shift_of_all_cells_V": {"mean": -0.26, "standard_error": 0.084, "cells": 127, "mean_from_the_stack_with_no_layer": -0.047}, "r2SCAN": {"vacuum_step_hafnia_less_silica_eV": -2.203, "slab_gap_eV": 3.805, "highest_filled_state_shares": {"O": 0.96, "Si": 0.03, "Hf": 0.01, "Tm": 0.0, "Mg": 0.0}, "lowest_empty_state_shares": {"O": 0.38, "Si": 0.0, "Hf": 0.62, "Tm": 0.0, "Mg": 0.0}, "threshold_shift_V": 1.015, "largest_force_left_eV_per_angstrom": 0.097, "dopants": {"Mg": {"effective_coordination_number": 4.39, "oxygen_bond_angstrom": 2.061, "share_of_its_oxygens_on_Si": 0.44, "share_of_its_oxygens_on_Hf": 0.89}, "Tm": {"effective_coordination_number": 5.14, "oxygen_bond_angstrom": 2.214, "share_of_its_oxygens_on_Si": 0.5, "share_of_its_oxygens_on_Hf": 0.9}}, "Si_O_Si_bridges": 38, "oxygens_on_one_Si": 20, "O_O_bonds": 0}, "structure_from_the_learned_potentials": {"cell_angstrom": [10.5, 10.5, 28.0], "elements": "O O O O O O Si O O O O O Si Si O O Si O O Si O O Si Si O O O Si O Si Si O O O O O Si O O O Si O O Si Si Si O Si Si Si Si Si O O Si Si O O O O O Si O O Si O O O O O O O Hf O Hf Hf O Hf Hf Hf O Hf O O O O O O O Hf Hf O Hf Hf O O O O Hf O O O Hf O O O O Hf O O O O O Hf O O O Hf Hf Hf O Hf O O O Hf Hf O O O O O O O O O O Hf Hf O O O Hf O Tm O O Tm Mg O O Mg O", "tags": "110111010000111101000011111101010110011010100010111110011111100110000001211121212222122121212111212211212112111221112111122221221122122221211122111111111", "positions_angstrom": [[8.656, 2.759, 11.888], [0.904, 0.341, 12.24], [5.738, 10.232, 6.518], [1.478, 6.621, 16.006], [10.236, 2.725, 13.949], [4.618, 2.387, 10.188], [6.43, 6.566, 7.747], [1.765, 6.161, 12.356], [1.25, 0.537, 7.632], [0.655, 1.933, 5.511], [3.642, 8.702, 6.957], [6.142, 5.999, 9.268], [4.635, 3.667, 11.24], [4.881, 6.372, 10.222], [10.048, 1.346, 9.322], [8.361, 9.51, 18.572], [0.728, 7.141, 8.148], [2.212, 2.01, 9.627], [9.621, 7.134, 5.601], [8.644, 1.46, 8.486], [10.139, 5.967, 7.905], [3.02, 0.403, 5.839], [0.201, 3.454, 15.294], [6.423, 1.216, 13.648], [5.891, 7.637, 14.289], [6.302, 3.778, 11.334], [10.131, 7.493, 14.06], [3.177, 9.332, 14.591], [0.461, 9.756, 5.406], [6.116, 9.08, 14.96], [0.999, 1.764, 8.668], [4.084, 4.989, 10.452], [2.16, 6.698, 7.495], [1.163, 7.096, 9.698], [7.836, 7.491, 12.614], [4.944, 6.432, 7.032], [1.363, 0.512, 6.015], [7.631, 2.253, 9.516], [7.75, 2.002, 14.211], [7.773, 0.113, 8.26], [3.629, 1.214, 9.728], [8.379, 9.39, 6.089], [5.167, 1.68, 14.504], [7.14, 9.61, 7.146], [4.124, 10.233, 6.896], [3.674, 7.267, 7.667], [1.892, 9.837, 15.438], [10.28, 2.947, 6.496], [1.232, 7.302, 11.301], [9.365, 6.97, 12.734], [2.32, 10.136, 11.975], [7.265, 2.492, 11.076], [10.159, 7.662, 11.535], [0.056, 8.493, 7.552], [9.87, 8.713, 6.099], [1.535, 5.925, 17.469], [3.369, 0.141, 10.861], [2.138, 8.588, 11.592], [3.894, 3.56, 12.632], [3.019, 7.796, 14.223], [9.429, 5.366, 12.712], [9.252, 5.818, 6.549], [8.962, 2.128, 7.034], [6.908, 9.326, 16.365], [6.449, 6.75, 13.006], [9.746, 4.379, 5.905], [3.961, 7.389, 9.262], [6.796, 8.162, 7.81], [7.65, 5.815, 6.954], [4.055, 0.388, 8.39], [0.745, 3.134, 7.812], [3.279, 10.254, 13.296], [5.1, 6.721, 21.064], [9.383, 4.489, 15.482], [2.446, 5.914, 14.261], [4.871, 0.536, 17.139], [5.099, 2.837, 22.537], [6.808, 3.049, 18.308], [3.349, 4.133, 22.167], [10.231, 3.074, 18.513], [1.6, 2.837, 22.54], [6.85, 9.384, 22.165], [10.35, 0.354, 20.779], [6.849, 2.883, 20.583], [0.138, 9.904, 17.368], [5.102, 8.089, 22.535], [5.099, 0.029, 22.589], [6.701, 10.108, 13.878], [3.347, 2.882, 20.582], [0.173, 8.692, 15.464], [3.349, 9.383, 22.165], [8.555, 6.904, 18.952], [6.847, 4.133, 22.167], [8.524, 5.592, 17.11], [4.589, 9.622, 15.445], [0.152, 2.368, 16.573], [3.349, 0.355, 20.775], [6.58, 1.278, 11.985], [8.597, 6.719, 21.065], [10.353, 8.133, 20.579], [3.05, 10.127, 17.825], [6.697, 1.492, 17.034], [10.35, 9.381, 22.166], [1.558, 2.061, 18.862], [3.35, 5.606, 20.778], [9.618, 7.503, 16.784], [4.988, 1.729, 18.914], [1.599, 6.719, 21.063], [8.506, 4.221, 18.605], [0.197, 5.022, 17.772], [5.175, 6.945, 18.998], [8.6, 8.088, 22.536], [8.599, 0.03, 22.594], [6.818, 8.183, 18.37], [5.32, 9.517, 18.484], [2.774, 4.913, 17.766], [10.35, 2.881, 20.585], [8.364, 3.976, 13.572], [10.009, 8.412, 18.537], [3.402, 3.076, 18.468], [8.744, 1.729, 18.763], [5.1, 1.47, 21.064], [3.35, 8.132, 20.58], [1.599, 5.279, 22.59], [5.099, 5.279, 22.592], [5.063, 5.647, 16.908], [1.599, 1.469, 21.067], [8.601, 2.838, 22.54], [5.42, 6.848, 11.717], [6.831, 6.766, 16.924], [8.596, 5.279, 22.593], [6.848, 5.605, 20.777], [1.564, 7.164, 18.65], [6.853, 8.134, 20.579], [1.599, 8.087, 22.534], [6.852, 0.357, 20.777], [1.6, 0.028, 22.592], [3.595, 8.34, 18.449], [10.348, 4.133, 22.169], [3.948, 7.323, 16.853], [5.098, 4.216, 18.421], [6.887, 4.337, 16.7], [8.601, 1.47, 21.068], [10.347, 5.605, 20.779], [9.619, 0.961, 13.093], [1.639, 4.108, 15.019], [9.523, 10.218, 14.922], [8.535, 0.362, 16.834], [1.65, 0.734, 17.028], [4.132, 5.073, 15.18], [3.447, 2.015, 16.751], [3.961, 3.156, 14.5], [6.816, 5.28, 13.597]]}, "structure_after_r2SCAN": {"cell_angstrom": [10.5, 10.5, 28.0], "elements": "O O O O O O Si O O O O O Si Si O O Si O O Si O O Si Si O O O Si O Si Si O O O O O Si O O O Si O O Si Si Si O Si Si Si Si Si O O Si Si O O O O O Si O O Si O O O O O O O Hf O Hf Hf O Hf Hf Hf O Hf O O O O O O O Hf Hf O Hf Hf O O O O Hf O O O Hf O O O O Hf O O O O O Hf O O O Hf Hf Hf O Hf O O O Hf Hf O O O O O O O O O O Hf Hf O O O Hf O Tm O O Tm Mg O O Mg O", "tags": "110111010000111101000011111101010110011010100010111110011111100110000001211121212222122121212111212211212112111221112111122221221122122221211122111111111", "positions_angstrom": [[8.579, 2.798, 11.77], [0.997, 0.472, 12.156], [5.738, 10.232, 6.518], [1.428, 6.707, 15.735], [10.205, 2.827, 13.749], [4.603, 2.401, 10.161], [6.43, 6.566, 7.747], [1.666, 6.185, 12.284], [1.25, 0.537, 7.632], [0.655, 1.933, 5.511], [3.642, 8.702, 6.957], [6.142, 5.999, 9.268], [4.588, 3.688, 11.197], [4.839, 6.346, 10.18], [10.04, 1.352, 9.335], [8.363, 9.714, 18.349], [0.728, 7.141, 8.148], [2.2, 1.985, 9.646], [9.621, 7.134, 5.601], [8.644, 1.46, 8.486], [10.139, 5.967, 7.905], [3.02, 0.403, 5.839], [0.16, 3.547, 15.099], [6.394, 1.269, 13.577], [5.97, 7.678, 14.18], [6.254, 3.876, 11.245], [9.873, 7.578, 13.894], [3.252, 9.25, 14.455], [0.461, 9.756, 5.406], [6.178, 9.136, 14.797], [0.999, 1.764, 8.668], [4.01, 4.976, 10.383], [2.16, 6.698, 7.495], [1.2, 7.129, 9.674], [7.715, 7.497, 12.288], [4.944, 6.432, 7.032], [1.363, 0.512, 6.015], [7.582, 2.28, 9.444], [7.713, 2.057, 14.13], [7.773, 0.113, 8.26], [3.63, 1.213, 9.708], [8.379, 9.39, 6.089], [5.158, 1.64, 14.56], [7.14, 9.61, 7.146], [4.124, 10.233, 6.896], [3.674, 7.267, 7.667], [1.926, 9.69, 15.267], [10.28, 2.947, 6.496], [1.185, 7.354, 11.255], [9.242, 7.016, 12.519], [2.366, 10.175, 11.932], [7.175, 2.564, 10.979], [10.107, 7.742, 11.392], [0.056, 8.493, 7.552], [9.87, 8.713, 6.099], [1.489, 6.099, 17.242], [3.427, 0.098, 10.808], [2.058, 8.636, 11.627], [3.896, 3.569, 12.62], [3.21, 7.735, 13.999], [9.337, 5.413, 12.495], [9.252, 5.818, 6.549], [8.962, 2.128, 7.034], [7.049, 9.44, 16.126], [6.393, 6.773, 12.874], [9.746, 4.379, 5.905], [3.961, 7.389, 9.262], [6.796, 8.162, 7.81], [7.65, 5.815, 6.954], [4.055, 0.388, 8.39], [0.745, 3.134, 7.812], [3.34, 10.278, 13.236], [5.055, 6.941, 20.819], [9.357, 4.589, 15.287], [2.491, 5.916, 14.11], [4.842, 0.774, 16.774], [5.054, 3.057, 22.292], [6.768, 3.22, 18.091], [3.304, 4.353, 21.922], [10.191, 3.264, 18.289], [1.555, 3.058, 22.294], [6.806, 9.604, 21.92], [10.305, 0.575, 20.534], [6.804, 3.104, 20.338], [0.122, 10.052, 17.112], [5.057, 8.31, 22.29], [5.054, 0.25, 22.344], [6.677, 10.158, 13.668], [3.303, 3.103, 20.337], [0.101, 8.775, 15.216], [3.305, 9.604, 21.92], [8.528, 7.097, 18.729], [6.802, 4.354, 21.922], [8.492, 5.752, 16.902], [4.646, 9.611, 15.319], [0.06, 2.455, 16.368], [3.305, 0.576, 20.53], [6.44, 1.417, 11.929], [8.553, 6.94, 20.82], [10.308, 8.354, 20.334], [3.046, 10.369, 17.569], [6.692, 1.636, 16.864], [10.305, 9.601, 21.921], [1.517, 2.244, 18.638], [3.306, 5.826, 20.533], [9.593, 7.64, 16.575], [4.927, 1.922, 18.649], [1.554, 6.94, 20.818], [8.464, 4.407, 18.404], [0.146, 5.198, 17.551], [5.144, 7.172, 18.762], [8.555, 8.309, 22.291], [8.554, 0.25, 22.349], [6.817, 8.406, 18.129], [5.312, 9.711, 18.118], [2.698, 5.076, 17.595], [10.306, 3.101, 20.34], [8.314, 4.047, 13.423], [9.985, 8.593, 18.298], [3.349, 3.246, 18.224], [8.712, 1.928, 18.551], [5.056, 1.69, 20.819], [3.306, 8.353, 20.335], [1.554, 5.499, 22.345], [5.054, 5.5, 22.347], [5.043, 5.825, 16.746], [1.555, 1.69, 20.822], [8.556, 3.059, 22.295], [5.269, 6.831, 11.691], [6.803, 6.93, 16.736], [8.551, 5.5, 22.348], [6.803, 5.826, 20.532], [1.504, 7.355, 18.395], [6.808, 8.354, 20.334], [1.554, 8.308, 22.289], [6.807, 0.578, 20.532], [1.556, 0.249, 22.347], [3.584, 8.571, 18.192], [10.304, 4.354, 21.924], [3.83, 7.448, 16.658], [5.054, 4.396, 18.221], [6.858, 4.486, 16.492], [8.557, 1.691, 20.823], [10.302, 5.826, 20.534], [9.638, 1.059, 12.843], [1.626, 4.145, 14.884], [9.565, 10.378, 14.679], [8.564, 0.575, 16.578], [1.598, 0.862, 16.775], [4.145, 5.106, 15.079], [3.377, 2.244, 16.45], [3.882, 3.152, 14.513], [6.782, 5.332, 13.504]]}, "notes_on_the_results": {"known_limit": "Where our DFT code holds a lanthanide's 4f shell in the core, it uses pslibrary's PAW files with an added f projector. That projector was set by agreement with VASP, so a repeat in VASP isn't wholly independent. "}, "run_times": ["melt and quench of 2 cells with the learned potential PET-MAD, 64 runs (153 atoms): 1,889 to 3,567 s each on 4 vCPUs (AMD EPYC, Intel Xeon).", "r²SCAN relaxation in our DFT code, 128 runs (153 atoms): 100 to 646 s each on 16 vCPUs (AMD EPYC, Intel Xeon).", "HSE06 single point in our DFT code, 4 runs (153 atoms): 414 to 759 s each on 16 vCPUs (AMD EPYC)."]}